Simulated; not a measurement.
{"formula": "YPdIn", "space_group": "P-62m", "property": "shifts of the vibrations at Γ with pressure", "method": {"name": "harmonic modes at Γ, from force constants by perturbation theory in r²SCAN, in cells with 2% less and more volume, with the shape and atoms relaxed", "program": "The DFT code, with our own scripts for the modes and their slopes", "known_error": "In our only test on a metal, Sb, the slope was nearly twice the measured one, while in 14 insulators without moments, half of 62 measured slopes, all under 10 cm⁻¹ per GPa, were met within 0.4."}, "notes": ["A Grüneisen parameter is −d ln ν/d ln V, and a slope is that times the frequency over the bulk modulus, both at zero pressure and 0 K.", "In our tests, two codes' Grüneisen parameters differed by up to 0.15 for lines above 170 cm⁻¹, and mostly by up to 0.4 for those from 90 to 150, and none under 90 was compared. For a line near 90 cm⁻¹ that pressure softens fast, they were −5.9 and −4.4.", "In our tests on 20 non-magnetic metals in r²SCAN, 1.5 times the k-points along each axis changed the highest line's Grüneisen parameter by 3% or less in 18, and by 10 and 14% in the other two.", "The k-points can move a metal's low modes far: in our tests a denser mesh raised one by half in one metal, and made a large imaginary one real in another."], "caution": "Some of these results are doubtful; see the notes after them.", "structure": {"cell": {"a": 7.7, "c": 3.814}, "sites": [["Y", "3f", 0.4078, 0, 0], ["Pd", "1a", 0, 0, 0], ["Pd", "2d", "1/3", "2/3", 0.5], ["In", "3g", 0.7408, 0, 0.5]], "relaxed_in": "r²SCAN", "starting_structure": "a calculated one from the Materials Project"}, "values": {"highest_mode_slope_cm-1_per_GPa": 3.3, "highest_mode_gruneisen_parameter": 1.84, "least_gruneisen_parameter_of_modes_from_50_cm-1": 1.2, "modes": [{"frequency_cm-1": 81, "symmetry": "E′", "allowed_in": "Raman and infrared", "gruneisen_parameter": 1.2, "slope_cm-1_per_GPa": 1.0, "kinetic_energy_and_motion": "Pd 53%, In 42%"}, {"frequency_cm-1": 86, "symmetry": "A2′", "allowed_in": "neither Raman nor infrared", "gruneisen_parameter": 2.0, "slope_cm-1_per_GPa": 1.8, "kinetic_energy_and_motion": "In 73%, Y 27%"}, {"frequency_cm-1": 97, "symmetry": "A1′", "allowed_in": "Raman", "gruneisen_parameter": 2.1, "slope_cm-1_per_GPa": 2.1, "kinetic_energy_and_motion": "Y 55%, In 45%"}, {"frequency_cm-1": 97, "symmetry": "A2″", "allowed_in": "infrared", "gruneisen_parameter": 1.4, "slope_cm-1_per_GPa": 1.4, "kinetic_energy_and_motion": "Pd 73%, In 25%"}, {"frequency_cm-1": 99, "symmetry": "E′", "allowed_in": "Raman and infrared", "gruneisen_parameter": 1.6, "slope_cm-1_per_GPa": 1.7, "kinetic_energy_and_motion": "Y 48%, Pd 36%, In 16%"}, {"frequency_cm-1": 104, "symmetry": "A1″", "allowed_in": "neither Raman nor infrared", "gruneisen_parameter": 1.9, "slope_cm-1_per_GPa": 2.1, "kinetic_energy_and_motion": "Pd 100%"}, {"frequency_cm-1": 105, "symmetry": "E″", "allowed_in": "Raman", "gruneisen_parameter": 2.0, "slope_cm-1_per_GPa": 2.3, "kinetic_energy_and_motion": "In 54%, Y 46%"}, {"frequency_cm-1": 119, "symmetry": "E″", "allowed_in": "Raman", "gruneisen_parameter": 1.9, "slope_cm-1_per_GPa": 2.4, "kinetic_energy_and_motion": "Y 54%, In 46%"}, {"frequency_cm-1": 123, "symmetry": "E′", "allowed_in": "Raman and infrared", "gruneisen_parameter": 2.8, "slope_cm-1_per_GPa": 3.7, "kinetic_energy_and_motion": "Pd 60%, Y 37%"}, {"frequency_cm-1": 126, "symmetry": "E′", "allowed_in": "Raman and infrared", "gruneisen_parameter": 2.5, "slope_cm-1_per_GPa": 3.3, "kinetic_energy_and_motion": "Pd 71%, Y 17%"}, {"frequency_cm-1": 141, "symmetry": "A2″", "allowed_in": "infrared", "gruneisen_parameter": 2.2, "slope_cm-1_per_GPa": 3.3, "kinetic_energy_and_motion": "Y 59%, Pd 40%"}, {"frequency_cm-1": 149, "symmetry": "E′", "allowed_in": "Raman and infrared", "gruneisen_parameter": 2.3, "slope_cm-1_per_GPa": 3.6, "kinetic_energy_and_motion": "In 41%, Pd 32%, Y 27%"}, {"frequency_cm-1": 161, "symmetry": "E′", "allowed_in": "Raman and infrared", "gruneisen_parameter": 2.0, "slope_cm-1_per_GPa": 3.4, "kinetic_energy_and_motion": "In 50%, Y 37%"}, {"frequency_cm-1": 163, "symmetry": "A2′", "allowed_in": "neither Raman nor infrared", "gruneisen_parameter": 1.9, "slope_cm-1_per_GPa": 3.2, "kinetic_energy_and_motion": "Y 73%, In 27%"}, {"frequency_cm-1": 169, "symmetry": "A2″", "allowed_in": "infrared", "gruneisen_parameter": 2.0, "slope_cm-1_per_GPa": 3.6, "kinetic_energy_and_motion": "Pd 53%, In 38%"}, {"frequency_cm-1": 172, "symmetry": "A1′", "allowed_in": "Raman", "gruneisen_parameter": 1.84, "slope_cm-1_per_GPa": 3.3, "kinetic_energy_and_motion": "In 55%, Y 45%"}], "bulk_modulus_GPa": 95, "percent_change_of_axes_for_1_percent_of_volume": {"a": 0.28, "c": 0.43}}, "ground_state": {"method": "r²SCAN", "program": "dft", "energy_above_hull_meV_per_atom": 0, "magnetic_order": "none"}, "notes_on_the_results": {"notes": ["If it's really a metal, free electrons largely hide the infrared lines.", "A separate calculation of its harmonic spectrum, by frozen waves, found no imaginary mode at its own wavevectors.", "The remaining notes are on the crystal's structure and ground state.", "Learned potentials relaxed some other structures of this formula and put them higher, and DFT didn't calculate them, so one may still be lower."]}, "run_times": {"this_property": ["r²SCAN relaxation in a fixed cell, 5 runs (9 atoms, 637 k-points): from 11 s (1 step) to 16 s (2 steps) on 16 vCPUs (AMD EPYC), summing to 68 s.", "r²SCAN DFPT Γ-point phonons with their ground state, 3 runs (9 atoms, 637 k-points): 15 to 17 min each on 16 vCPUs (AMD EPYC), summing to 49 min.", "Together these used 13 vCPU-hours."]}}